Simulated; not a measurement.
{"formula": "Sc2Hf2Ag", "space_group": "I4/mmm", "property": "electric field gradients and quadrupole couplings", "method": {"name": "r²SCAN", "program": "dft", "known_error": "In our tests on 74 crystals, none a known magnet or with a U, 83 quadrupole couplings lay typically 10% from the measured ones, but small ones can be far off, and in four salts with nearly degenerate d orbitals Fe's Mössbauer splittings were mostly 1.6 to 3 times too large."}, "notes": ["The gradients are for atoms at rest. Vzz is the tensor's principal value of largest size. A coupling is the size of eQVzz/h, for the isotope's tabulated quadrupole moment Q (Stone, IAEA, INDC(NDS)-0833, 2021).", "Spin–orbit coupling is left out, which can move the gradients at and beside Hf. In our tests it moved some heavy elements' by next to nothing, and Bi's in Bi₂Se₃ by over half.", "The gradients are those of the magnetic state, whose order, uneven filling of the orbitals or slight distortion can give a site a gradient or an asymmetry that the structure's symmetry forbids. Where it makes a site's atoms differ, the largest is given. An NQR line leaves out the hyperfine field of that order, which would split it."], "caution": "Some of these results are doubtful; see the notes after them.", "values": {"sites": {"Sc": {"Vzz_1e21_V_per_m2": -0.76, "asymmetry": 0.0, "Vzz_axis": "along c", "isotope": "45Sc", "quadrupole_coupling_size_MHz": 4.05, "highest_NQR_line_MHz": 0.868}, "Hf": {"Vzz_1e21_V_per_m2": -1.73, "asymmetry": 0.0, "isotope": "177Hf", "quadrupole_coupling_size_MHz": 141, "highest_NQR_line_MHz": 30.1}, "Ag": {"Vzz_1e21_V_per_m2": -1.99, "asymmetry": 0.0}}}, "structure": {"cell": {"a": 3.201, "c": 21.323}, "sites": [["Sc", "4e", 0, 0, 0.4094], ["Hf", "4e", 0, 0, 0.2], ["Ag", "2a", 0, 0, 0]], "relaxed_in": "r²SCAN", "starting_structure": "a calculated one from the Alexandria database"}, "ground_state": {"method": "r²SCAN", "program": "dft", "energy_above_hull_meV_per_atom": 54, "magnetic_order": "ferromagnetic", "kind_of_order_is_decided_in_this_method": false}, "notes_on_the_results": {"notes": ["At Hf and Ag, a coarser mesh of k-points may change the gradient by up to a quarter, or by 0.04 × 10²¹ V/m² where it is small.", "The remaining notes are on the crystal's structure and ground state.", "The magnetic order is undecided, since the lowest states are too close to rank with confidence. DFT often gives a metal weak moments that the real one lacks, so this one's may not be real."]}, "run_times": {"this_property": ["r²SCAN single point with electric field gradients (5 atoms, 3,888 k-points, spin-polarised): 64 s on 16 vCPUs (Intel Xeon).", "r²SCAN single point with electric field gradients (5 atoms, 1,600 k-points, spin-polarised): 2.8 min on 4 vCPUs (Intel Xeon).", "Together these used 28 vCPU-minutes."]}}